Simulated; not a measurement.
{"formula": "C24H30N6O6S4", "space_group": "P-1", "property": "band gap", "method": {"name": "HSE06, without phonons or spin–orbit coupling, but for the values that name the coupling", "program": "dft", "known_error": ""}, "notes": ["Coordinates of k are in the reciprocal axes of the conventional cell."], "values": {"band_gap_eV": 3.56, "gap_type": "indirect, but nearly direct", "valence_top_at": "Γ", "conduction_bottom_at": "zone-boundary point k = (0.5, 0, −0.5)", "least_direct_gap_eV": 3.59, "least_direct_gap_at": "zone-boundary point k = (0.5, 0, −0.5)", "band_gap_with_spin_orbit_eV": 3.56}, "structure": {"cell": {"a": 6.058, "b": 7.22, "c": 15.892, "alpha": 96.37, "beta": 92.34, "gamma": 94.37}, "sites": [["C", "2i", 0.0026, 0.4899, 0.4544], ["C", "2i", 0.0371, 0.2532, 0.086], ["C", "2i", 0.1133, 0.4223, 0.316], ["C", "2i", 0.0921, 0.519, 0.7001], ["C", "2i", 0.1679, 0.4283, 0.4036], ["C", "2i", 0.2325, 0.0357, 0.7322], ["C", "2i", 0.2808, 0.9594, 0.6517], ["C", "2i", 0.35, 0.8895, 0.3292], ["C", "2i", 0.3944, 0.1507, 0.7813], ["C", "2i", 0.3955, 0.8129, 0.2486], ["C", "2i", 0.4675, 0.0711, 0.4699], ["C", "2i", 0.4886, -0.0032, 0.6198], ["H", "2i", 0.0313, 0.5351, 0.0838], ["H", "2i", 0.0904, 0.981, 0.091], ["H", "2i", 0.07, 0.0079, 0.7563], ["H", "2i", 0.1777, 0.5103, 0.7603], ["H", "2i", 0.1542, 0.8706, 0.6128], ["H", "2i", 0.2222, 0.3766, 0.2668], ["H", "2i", 0.1879, 0.8582, 0.3535], ["H", "2i", 0.2573, 0.9077, 0.9282], ["H", "2i", 0.276, 0.667, 0.9132], ["H", "2i", 0.2949, 0.4565, 0.0917], ["H", "2i", 0.2689, 0.7246, 0.2097], ["H", "2i", 0.3164, 0.1207, 0.0647], ["H", "2i", 0.3243, 0.39, 0.4288], ["H", "2i", 0.2919, 0.0927, 0.4762], ["H", "2i", 0.4374, 0.7951, 0.5098], ["O", "2i", 0.0954, 0.2299, 0.8895], ["O", "2i", 0.4181, 0.4504, 0.8885], ["O", "2i", 0.455, 0.1516, 0.9441], ["N", "2i", 0.1278, 0.4261, 0.0846], ["N", "2i", 0.1653, 0.1112, 0.0892], ["N", "2i", 0.182, 0.7775, 0.9128], ["S", "2i", 0.2193, 0.4557, 0.6082], ["S", "2i", 0.3369, 0.2523, 0.8835]], "relaxed_in": "r²SCAN+rVV10", "starting_structure": "a measured one from the Crystallography Open Database"}, "ground_state": {"method": "r²SCAN+rVV10", "program": "dft", "energy_above_hull_meV_per_atom": 154, "band_gap_eV": 2.9, "magnetic_order": "none"}, "notes_on_the_results": {"notes": ["Spin–orbit coupling doesn't change the gap in r²SCAN on this structure, and so is taken not to change HSE06's."]}, "run_times": {"this_property": ["HSE06 single point with band energies (70 atoms, 16 k-points, bands at 4 k-points): 56 s on 32 vCPUs (Intel Xeon).", "r²SCAN single point, 2 runs (70 atoms): 13 s (16 k-points) and 39 s (60 k-points) on 16 vCPUs (Intel Xeon).", "r²SCAN single point with band energies, 2 runs (70 atoms, 16 k-points): 27 s (bands at 30 k-points) and 48 s (bands at 61 k-points) on 16 vCPUs (Intel Xeon).", "r²SCAN+SOC single point with band energies (70 atoms, 16 k-points, with a search for the band edges over many further k-points): 71 s on 16 vCPUs (Intel Xeon).", "Together these used 83 vCPU-minutes.", "Of these, the runs added for a study of the band edges with spin–orbit coupling (methods run: r²SCAN, r²SCAN+SOC) used 53 vCPU-minutes.", "A calculation may also rest on runs that weren't added for it."]}}